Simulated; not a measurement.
{"formula": "CdBeSe2", "space_group": "Pmc2_1", "property": "spontaneous polarisation and its reversal", "method": {"name": "r²SCAN, by the Berry phase along a path from a relaxed non-polar structure, at 0 K", "program": "The DFT code, with our own scripts for that structure, the path, the branch and the barrier", "known_error": "In our tests on 22 ferroelectric phases, the polarisation at 0 K was typically 28% from the one measured at finite temperature and usually too high, by half or more in all five with barriers under 5 meV per atom. At worst it was 6.6 times the measured one in SrBi₂Ta₂O₉ and 3.5 times in Sn₂P₂S₆, or 1.9 and 2.3 times other published values, which we took up only after seeing those misses. No measurement tests the barrier or the field."}, "notes": ["The polarisation is the change from the reference, a non-polar structure halfway to the reversed crystal, on the one branch that the Berry phase follows over 7 points of a path from there to the crystal, which are interpolated and not relaxed. It is the charge that this route carries, and one that moves other atoms, or turns whole molecules, can give another size or the opposite sign.", "The reference was relaxed with its symmetry held, and is given with its own axes, origin and order of sites.", "The shifts of the crystal's sites run from the reference to the crystal, and are measured from the mean of the Se atoms.", "The reference is the top of the path. Another route could be easier.", "The ideal field comes from the path's steepest slope of the energy against the polarisation, with the whole crystal turning over at once. Real crystals switch at far lower fields, by moving the walls between domains, if they don't break down first.", "Of three far references that were found, DFT was given only the two that a learned potential, PET-OMat, chose after relaxing each itself. No value here is the potential's.", "References were sought only in the crystal's primitive cell. An antipolar order that needs a larger cell wasn't tried, and could lie far lower, even below the crystal.", "The remaining notes are on the crystal's structure and ground state.", "The gap in r²SCAN is typically 20 to 30% too narrow, by our tests."], "caution": "Some of these results are doubtful; see the notes after them.", "structure": {"cell": {"a": 3.898, "b": 7.02, "c": 6.548}, "sites": [["Cd", "2a", 0, 0.1741, 0], ["Be", "2b", 0.5, 0.3448, 0.4937], ["Se", "2a", 0, 0.1921, 0.4025], ["Se", "2b", 0.5, 0.3738, 0.8363]], "relaxed_in": "r²SCAN", "starting_structure": "a calculated one from the Alexandria database"}, "values": {"spontaneous_polarisation_μC_per_cm2": 59.4, "switching_barrier_upper_bound_meV_per_atom": 227, "polar_well_depth_upper_bound_meV_per_atom": 227, "ideal_switching_field_upper_bound_MV_per_cm": 41.7, "its_components_along_the_axes_μC_per_cm2": {"c": 59.4}, "quanta_between_branches_μC_per_cm2": {"c": 58.6}, "shifts_along_the_polarisation_Å": {"Cd": 0.86, "Be": 0.81, "Se1": 0.22, "Se2": -0.22}, "reference_band_gap_eV": 1.71, "reference_energy_above_the_crystal_meV_per_atom": 227, "reference_structure": {"space_group": "Pmma", "cell": {"a": 6.578, "b": 4.015, "c": 7.239}, "sites": [["Cd", "2e", 0.25, 0, 0.1578], ["Be", "2f", 0.25, 0.5, 0.6616], ["Se", "2e", 0.25, 0, 0.8021], ["Se", "2f", 0.25, 0.5, 0.3694]]}}, "ground_state": {"method": "r²SCAN", "program": "dft", "energy_above_hull_meV_per_atom": 53, "magnetic_order": "none"}, "notes_on_the_results": {"notes": ["The path has a gap at every point that was calculated.", "The search went on to far references, which take a large shear, or a shift of over 1.2 Å for some atom or 0.56 Å as a root mean square. Their paths' values are printed only for comparison, since a real crystal may well not switch by so long a route.", "A far one, in space group P2_1/c, lies 336 meV per atom above the crystal. Its unrelaxed path's barrier is 336 meV per atom, and it carries 57.7 μC/cm².", "A far one, in space group Pmma, lies 231 meV per atom above the crystal. It gives no polarisation, since it has no gap, or one under 0.15 eV, in r²SCAN (whose gaps are usually too narrow)."]}, "run_times": {"this_property": ["r²SCAN relaxation, 4 runs (8 atoms): from 19 s (60 k-points, 6 steps) to 75 s (48 k-points, 15 steps) on 4 vCPUs (Intel Xeon), summing to 2.6 min.", "r²SCAN relaxation, 3 runs (8 atoms, 5 steps): from 12 s (216 k-points) to 37 s (500 k-points) on 16 vCPUs, summing to 62 s.", "r²SCAN single point with band energies, 7 runs (8 atoms): from 8 s (60 k-points, bands at 21 k-points) to 27 s (54 k-points, bands at 87 k-points) on 4 vCPUs (Intel Xeon), summing to 1.7 min.", "r²SCAN single point with Berry-phase polarisation, 17 runs (8 atoms, 225 k-points): 15 to 55 s each on 4 vCPUs (Intel Xeon), summing to 8.4 min.", "The learned potential PET-OMat, screening of polarisation-switching paths (8 atoms, 3 paths): 15 s on 4 vCPUs (AMD EPYC).", "r²SCAN single point (8 atoms, 240 k-points): 41 s on 4 vCPUs (Intel Xeon).", "Together these used 71 vCPU-minutes."]}}